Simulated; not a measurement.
{"formula": "AgI", "space_group": "F-43m", "property": "relaxed structure and ground state", "method": {"name": "PBEsol", "program": "dft", "in_general": "The crystal is relaxed with density functional theory in a plane-wave PAW code, using PBEsol, a GGA functional, with spin. DFT starts from a learned potential's guess (PET-MAD or PET-OMat) where that lies near the starting structure, and from the starting structure too where the guess goes far. A few collinear magnetic orders are tried wherever a moment survives, and the relaxation keeps the starting symmetry unless such an order lowers it. All this is at 0 K, for perfectly ordered crystals, without zero-point energy, spin–orbit coupling, a Hubbard U or long-range dispersion forces.", "caveats": ["Spin–orbit coupling, which is left out, may narrow this gap. In our tests on 207 iodides, pooled over methods from PBE and r²SCAN to hybrids and G₀W₀, it took 0.2 eV off the gap in the median, and up to 0.5."]}, "structure": {"cell": {"a": 6.453}, "sites": [["Ag", "4a", 0, 0, 0], ["I", "4c", 0.25, 0.25, 0.25]], "relaxed_in": "PBEsol", "starting_structure": "a measured one from the Crystallography Open Database", "before_relaxation": {"space_group": "F-43m", "cell": {"a": 6.499}, "sites": [["Ag", "4a", 0, 0, 0], ["I", "4c", 0.25, 0.25, 0.25]]}}, "values": {"volume_Å3_per_atom": 33.59, "density_g_per_cm3": 5.8, "formation_energy_eV_per_atom": -0.193, "band_gap_eV": 1.2, "least_direct_gap_eV": 1.2, "magnetic_order": "none"}, "measured": ["Measured at an unlisted temperature: a = 6.499 Å (Hull and Keen, Physical Review B, 1999; COD 9011693). The relaxed volume is 2.1% smaller."], "notes_on_the_results": {"notes": ["Relaxed AgI: space group F-43m, 2 atoms in the primitive cell, 33.59 Å³ per atom, 5.80 g/cm³", "Neighbours: Ag has 4 I at 2.79 Å [AgI₄ tetrahedron]. I has 4 Ag at 2.79 Å.", "Formation energy: −0.193 eV per atom, from fcc Ag (space group Fm-3m) and solid I₂ (space group Cmce).", "Magnetism: no moments. No lower state came from starting with parallel or opposed spins.", "Band gap (PBEsol): 1.20 eV, direct, at Γ. Spin–orbit coupling, which is left out, may narrow this gap. In our tests on 207 iodides, pooled over methods from PBE and r²SCAN to hybrids and G₀W₀, it took 0.2 eV off the gap in the median, and up to 0.5."]}, "run_times": {"this_calculation": ["PBEsol single point, 5 runs: from 1 s (2 atoms, 128 k-points, light settings) to 2 s (4 atoms, 64 k-points, spin-polarised, light settings) on 4 vCPUs (AMD EPYC), summing to 7 s.", "PBEsol relaxation (2 atoms, 5×5×5 k-mesh, 7 steps): 3 s on 4 vCPUs (AMD EPYC).", "PBEsol single point with band energies, 2 runs (2 atoms, 5×5×5 k-mesh): 1 s (bands at 47 k-points) and 1 s (bands at 2 k-points) on 4 vCPUs (AMD EPYC).", "Together these used 48 vCPU-seconds."]}}